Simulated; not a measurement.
{"formula": "VH2P3O10", "space_group": "P2_1/c", "property": "electric field gradients and quadrupole couplings", "method": {"name": "r²SCAN+U (U = 1 eV on V)", "program": "dft", "known_error": "In our tests on 74 crystals, none a known magnet or with a U, 83 quadrupole couplings lay typically 10% from the measured ones, but small ones can be far off, and in four salts with nearly degenerate d orbitals Fe's Mössbauer splittings were mostly 1.6 to 3 times too large."}, "notes": ["The gradients are for atoms at rest. Vzz is the tensor's principal value of largest size. A coupling is the size of eQVzz/h, for the isotope's tabulated quadrupole moment Q (Stone, IAEA, INDC(NDS)-0833, 2021). A site's number counts its element's sites in the structure's order.", "The gradients are those of the magnetic state, whose order, uneven filling of the orbitals or slight distortion can give a site a gradient or an asymmetry that the structure's symmetry forbids. Where it makes a site's atoms differ, the largest is given. An NQR line leaves out the hyperfine field of that order, which would split it.", "Our tests had no ²H. Where water or a CH₃, NH₃ or NH₄ group turns, a measured coupling is an average, and can be far smaller.", "The remaining notes are on the crystal's structure and ground state.", "In our tests on oxides, the gap in r²SCAN with a U missed measured ones by 0.5 eV on average, and was about as often too wide as too narrow.", "r²SCAN+U can choose the wrong magnetic order, or give one to a crystal that really has none."], "caution": "Some of these results are doubtful; see the notes after them.", "structure": {"cell": {"a": 7.393, "b": 8.873, "c": 12.409, "beta": 113.28}, "sites": [["V", "4e", 0.25, 0.0716, 0.2086], ["H", "4e", 0.2452, 0.6812, 0.8874], ["H", "4e", 0.2191, 0.1432, 0.4424], ["P", "4e", 0.1455, 0.1083, 0.7934], ["P", "4e", 0.2112, 0.6191, 0.4782], ["P", "4e", 0.3509, 0.1094, 0.6329], ["O", "4e", 0.0086, 0.1396, 0.076], ["O", "4e", 0.0713, 0.5761, 0.7506], ["O", "4e", 0.2021, 0.2283, 0.3169], ["O", "4e", 0.2005, 0.0857, 0.5054], ["O", "4e", 0.2278, 0.0411, 0.7039], ["O", "4e", 0.2626, 0.0202, 0.9105], ["O", "4e", 0.3038, 0.5827, 0.6056], ["O", "4e", 0.3201, 0.7422, 0.9564], ["O", "4e", 0.3974, 0.2272, 0.1652], ["O", "4e", 0.4717, 0.5109, 0.8417]], "relaxed_in": "r²SCAN+U (U = 1 eV on V)", "starting_structure": "a measured one from the Crystallography Open Database"}, "values": {"sites": {"V": {"Vzz_1e21_V_per_m2": 7.3, "asymmetry": 0.86, "Vzz_axis": "at 61° to its shortest bond (to O)", "isotope": "51V", "quadrupole_coupling_size_MHz": 9.18, "highest_NQR_line_MHz": 1.81}, "H1": {"Vzz_1e21_V_per_m2": 3.59, "asymmetry": 0.1, "isotope": "2H", "quadrupole_coupling_size_MHz": 0.248, "highest_NQR_line_MHz": 0.192}, "H2": {"Vzz_1e21_V_per_m2": 3.2, "asymmetry": 0.08, "isotope": "2H", "quadrupole_coupling_size_MHz": 0.221, "highest_NQR_line_MHz": 0.17}, "P1": {"Vzz_1e21_V_per_m2": -5.44, "asymmetry": 0.57}, "P2": {"Vzz_1e21_V_per_m2": 6.05, "asymmetry": 0.79}, "P3": {"Vzz_1e21_V_per_m2": 6.12, "asymmetry": 0.57}, "O1": {"Vzz_1e21_V_per_m2": 9.32, "asymmetry": 0.17, "isotope": "17O", "quadrupole_coupling_size_MHz": 5.77, "highest_NQR_line_MHz": 1.72}, "O2": {"Vzz_1e21_V_per_m2": 9.2, "asymmetry": 0.41, "isotope": "17O", "quadrupole_coupling_size_MHz": 5.7, "highest_NQR_line_MHz": 1.66}, "O3": {"Vzz_1e21_V_per_m2": 9.06, "asymmetry": 0.5, "isotope": "17O", "quadrupole_coupling_size_MHz": 5.61, "highest_NQR_line_MHz": 1.61}, "O4": {"Vzz_1e21_V_per_m2": 12.9, "asymmetry": 0.78, "isotope": "17O", "quadrupole_coupling_size_MHz": 7.96, "highest_NQR_line_MHz": 2.18}, "O5": {"Vzz_1e21_V_per_m2": 13.9, "asymmetry": 0.36, "isotope": "17O", "quadrupole_coupling_size_MHz": 8.61, "highest_NQR_line_MHz": 2.52}, "O6": {"Vzz_1e21_V_per_m2": 13.6, "asymmetry": 0.31, "isotope": "17O", "quadrupole_coupling_size_MHz": 8.44, "highest_NQR_line_MHz": 2.49}, "O7": {"Vzz_1e21_V_per_m2": 9.32, "asymmetry": 0.19, "isotope": "17O", "quadrupole_coupling_size_MHz": 5.77, "highest_NQR_line_MHz": 1.72}, "O8": {"Vzz_1e21_V_per_m2": 13.2, "asymmetry": 0.72, "isotope": "17O", "quadrupole_coupling_size_MHz": 8.19, "highest_NQR_line_MHz": 2.27}, "O9": {"Vzz_1e21_V_per_m2": 9.21, "asymmetry": 0.15, "isotope": "17O", "quadrupole_coupling_size_MHz": 5.7, "highest_NQR_line_MHz": 1.7}, "O10": {"Vzz_1e21_V_per_m2": 9.47, "asymmetry": 0.08, "isotope": "17O", "quadrupole_coupling_size_MHz": 5.86, "highest_NQR_line_MHz": 1.76}}}, "ground_state": {"method": "r²SCAN+U", "program": "dft", "energy_above_hull_meV_per_atom": 0, "magnetic_order": "ferromagnetic", "kind_of_order_is_decided_in_this_method": false}, "notes_on_the_results": {"notes": ["By Löwdin's projections, V's d orbitals hold 3.14 electrons, and dxy + dx²−y² − (dxz + dyz)/2 − dz² is +0.47, with z along the axis of Vzz. These counts move charge from anions to cations, so they compare only between sites with like neighbours, and to about 0.03 electron. A positive imbalance makes Vzz more positive, but uneven p orbitals, which aren't counted, often outweigh it.", "Where the asymmetry is near 1, Vzz's sign and axis say little.", "The remaining notes are on the crystal's structure and ground state.", "The magnetic order is undecided, since the lowest states are too close to rank with confidence.", "The gap depends on the order: in r²SCAN+U and on the same k-points, another state, with opposed spins and no net moment, has a gap that is 0.05 eV wider.", "The electrons with a U may settle in several states, and this is the lowest that a search found in this cell."]}, "run_times": {"this_property": ["r²SCAN+U single point with electric field gradients (64 atoms, 60 k-points, spin-polarised): 2.0 min on 16 vCPUs (AMD EPYC).", "r²SCAN+U single point (64 atoms, 60 k-points, spin-polarised): 2.8 min on 16 vCPUs (AMD EPYC).", "Together these used 76 vCPU-minutes."]}}